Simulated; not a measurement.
{"material": "amorphous Ca₀.₆Y₀.₄O₁.₂ on GaN", "family": "amorphous insulators on GaN and silicon carbide", "design": {"channel": "GaN", "host": "Ca", "guest": "Y", "share": 0.4, "nitrogen": 0}, "what": "one periodic stack of partly crystallised Ca₀.₆Y₀.₄O₁.₂ and GaN(0001), with two interfaces", "formula": "Ca30Ga120Y20H18N120O69", "method": "Quenched from the melt with the learned potential PET-MAD, and partly relaxed in r²SCAN with the channel's inner planes held. The barriers use this stack's line-up, HSE06 edges for the channel, and dielectric-dependent PBE0 edges for the vibrating glass. The channel is two mirrored halves, whose backs are capped with hydrogen and face each other across a gap.", "check_against_measurements": {"summary": "Barriers for holes were compared with 18 photoemission values from three groups, mostly of simple oxides on GaN. A change of insulator within one group's values was 0.63 eV off, against 1.03 eV for predicting no change, but among the metal oxides alone it was hardly better than predicting no change. Barriers for electrons failed the same check (1.6 eV off, no better than no change), and oxynitrides, the interface's own dipole and the other properties are unchecked.", "properties": {"barrier for holes": {"bar": "missed, with an error in a change of 0.63 eV, where 0.5 was allowed and predicting no change gives 1.03", "least_change_taken_as_resolved": "0.65 eV"}}, "failed": {"barrier for electrons": "an error in a change of 1.63 eV, against a bar of 0.50 and 1.60 for predicting no change"}}, "known_limit": "Against 12 measured cases on GaN and SiC, ten of this method's conduction edges were within about 0.8 eV, as often high as low. MgO's was about 3 eV too low, and that of an oxide of Al and Ti 1.5 eV too high. So a change in the barrier for electrons between insulators was no better than predicting none.", "caveats": ["By our own rule, a cell is partly crystallised if its cations' strongest Bragg peak is over half a perfect crystal's. Glassy ones have 0.15 to 0.4 of it, and some lie between.", "The hybrid's gaps of these glasses can miss those of real films by about 2 eV either way. Silica's is 9.9 eV against a measured 8.9 (Afanas'ev and Stesmans, 2000), and MgO's barriers on GaN are 2.3 eV for holes and 0.1 for electrons, against a measured 1.2 and 2.8 (Supardan and colleagues, 2019)."], "caution": "Some of these results are doubtful; see the notes after them.", "quench_ps": 13.8, "partly_crystallised": true, "strongest_bragg_peak_of_the_cations": 0.617, "barriers_ev": {"electrons": 1.272, "holes": 0.762}, "r2scan_gap_at_one_k_point_ev": 2.004, "largest_force_left_ev_angstrom": 0.119, "structure_from_learned_potential": {"lattice_angstrom": [[9.567, 5.524, 0.0], [-9.567, 5.524, 0.0], [0.0, 0.0, 49.114]], "sites_fractional": [["Ga", 0.0077, 0.4939, 0.5737], ["Ga", 0.1574, 0.8178, 0.5733], ["Ga", 0.0047, 0.0046, 0.5727], ["Ga", 0.1663, 0.3328, 0.5625], ["Ga", 0.3415, 0.673, 0.5742], ["Ga", 0.3339, 0.1624, 0.5707], ["Ga", 0.4983, 0.4876, 0.572], ["Ga", 0.6668, 0.8307, 0.5726], ["Ga", 0.4954, 0.0064, 0.5725], ["Ga", 0.6787, 0.3363, 0.5716], ["Ga", 0.8328, 0.6661, 0.5631], ["Ga", 0.8252, 0.1517, 0.573], ["N", 0.1699, 0.6598, 0.559], ["N", 0.3214, 0.9893, 0.5583], ["N", 0.1691, 0.1667, 0.5568], ["N", 0.3367, 0.5018, 0.5588], ["N", 0.5039, 0.8392, 0.5593], ["N", 0.5061, 0.3272, 0.5578], ["N", 0.6615, 0.6599, 0.558], ["N", 0.8346, 0.9935, 0.5583], ["N", 0.6685, 0.1663, 0.5584], ["N", 0.8446, 0.5034, 0.5581], ["N", 0.0005, 0.8352, 0.5585], ["N", 0.9931, 0.3229, 0.558], ["Ga", 0.1676, 0.666, 0.5193], ["Ga", 0.3321, 0.998, 0.5189], ["Ga", 0.167, 0.1645, 0.5172], ["Ga", 0.3361, 0.5033, 0.518], ["Ga", 0.5005, 0.8349, 0.5194], ["Ga", 0.501, 0.3323, 0.5185], ["Ga", 0.6641, 0.6665, 0.5177], ["Ga", 0.8334, 0.9994, 0.5189], ["Ga", 0.6664, 0.1658, 0.5188], ["Ga", 0.8345, 0.4981, 0.5177], ["Ga", 0.0031, 0.8363, 0.518], ["Ga", 0.9962, 0.3317, 0.5178], ["N", 0.0, 0.5, 0.5054], ["N", 0.1667, 0.8333, 0.5054], ["N", 0.0, 0.0, 0.5054], ["N", 0.1667, 0.3333, 0.5054], ["N", 0.3333, 0.6667, 0.5054], ["N", 0.3333, 0.1667, 0.5054], ["N", 0.5, 0.5, 0.5054], ["N", 0.6667, 0.8333, 0.5054], ["N", 0.5, 0.0, 0.5054], ["N", 0.6667, 0.3333, 0.5054], ["N", 0.8333, 0.6667, 0.5054], ["N", 0.8333, 0.1667, 0.5054], ["Ga", 0.0, 0.5, 0.4655], ["Ga", 0.1667, 0.8333, 0.4655], ["Ga", 0.0, 0.0, 0.4655], ["Ga", 0.1667, 0.3333, 0.4655], ["Ga", 0.3333, 0.6667, 0.4655], ["Ga", 0.3333, 0.1667, 0.4655], ["Ga", 0.5, 0.5, 0.4655], ["Ga", 0.6667, 0.8333, 0.4655], ["Ga", 0.5, 0.0, 0.4655], ["Ga", 0.6667, 0.3333, 0.4655], ["Ga", 0.8333, 0.6667, 0.4655], ["Ga", 0.8333, 0.1667, 0.4655], ["N", 0.1667, 0.6667, 0.4525], ["N", 0.3333, 1.0, 0.4525], ["N", 0.1667, 0.1667, 0.4525], ["N", 0.3333, 0.5, 0.4525], ["N", 0.5, 0.8333, 0.4525], ["N", 0.5, 0.3333, 0.4525], ["N", 0.6667, 0.6667, 0.4525], ["N", 0.8333, 1.0, 0.4525], ["N", 0.6667, 0.1667, 0.4525], ["N", 0.8333, 0.5, 0.4525], ["N", 0.0, 0.8333, 0.4525], ["N", 1.0, 0.3333, 0.4525], ["Ga", 0.1667, 0.6667, 0.4126], ["Ga", 0.3333, 1.0, 0.4126], ["Ga", 0.1667, 0.1667, 0.4126], ["Ga", 0.3333, 0.5, 0.4126], ["Ga", 0.5, 0.8333, 0.4126], ["Ga", 0.5, 0.3333, 0.4126], ["Ga", 0.6667, 0.6667, 0.4126], ["Ga", 0.8333, 1.0, 0.4126], ["Ga", 0.6667, 0.1667, 0.4126], ["Ga", 0.8333, 0.5, 0.4126], ["Ga", 0.0, 0.8333, 0.4126], ["Ga", 1.0, 0.3333, 0.4126], ["N", 0.0, 0.5, 0.3996], ["N", 0.1667, 0.8333, 0.3996], ["N", 0.0, 0.0, 0.3996], ["N", 0.1667, 0.3333, 0.3996], ["N", 0.3333, 0.6667, 0.3996], ["N", 0.3333, 0.1667, 0.3996], ["N", 0.5, 0.5, 0.3996], ["N", 0.6667, 0.8333, 0.3996], ["N", 0.5, 0.0, 0.3996], ["N", 0.6667, 0.3333, 0.3996], ["N", 0.8333, 0.6667, 0.3996], ["N", 0.8333, 0.1667, 0.3996], ["Ga", 0.0, 0.5, 0.3598], ["Ga", 0.1667, 0.8333, 0.3598], ["Ga", 0.0, 0.0, 0.3598], ["Ga", 0.1667, 0.3333, 0.3598], ["Ga", 0.3333, 0.6667, 0.3598], ["Ga", 0.3333, 0.1667, 0.3598], ["Ga", 0.5, 0.5, 0.3598], ["Ga", 0.6667, 0.8333, 0.3598], ["Ga", 0.5, 0.0, 0.3598], ["Ga", 0.6667, 0.3333, 0.3598], ["Ga", 0.8333, 0.6667, 0.3598], ["Ga", 0.8333, 0.1667, 0.3598], ["N", 0.1667, 0.6667, 0.3467], ["N", 0.3333, 1.0, 0.3467], ["N", 0.1667, 0.1667, 0.3467], ["N", 0.3333, 0.5, 0.3467], ["N", 0.5, 0.8333, 0.3467], ["N", 0.5, 0.3333, 0.3467], ["N", 0.6667, 0.6667, 0.3467], ["N", 0.8333, 1.0, 0.3467], ["N", 0.6667, 0.1667, 0.3467], ["N", 0.8333, 0.5, 0.3467], ["N", 0.0, 0.8333, 0.3467], ["N", 1.0, 0.3333, 0.3467], ["H", 0.3333, 1.0, 0.3259], ["H", 0.1667, 0.1667, 0.3259], ["H", 0.3333, 0.5, 0.3259], ["H", 0.5, 0.8333, 0.3259], ["H", 0.6667, 0.6667, 0.3259], ["H", 0.6667, 0.1667, 0.3259], ["H", 0.8333, 0.5, 0.3259], ["H", 0.0, 0.8333, 0.3259], ["H", 1.0, 0.3333, 0.3259], ["Ga", 0.0175, 0.5114, 0.9974], ["Ga", 0.1665, 0.8335, 0.0083], ["Ga", 0.0114, 0.0038, 0.9976], ["Ga", 0.158, 0.3226, 0.9975], ["Ga", 0.3472, 0.6636, 0.9986], ["Ga", 0.3398, 0.1698, 0.9959], ["Ga", 0.4996, 0.5019, 0.0085], ["Ga", 0.6818, 0.8447, 0.9994], ["Ga", 0.4956, 0.9907, 0.9992], ["Ga", 0.6735, 0.3403, 0.9969], ["Ga", 0.8364, 0.6633, 0.9982], ["Ga", 0.8276, 0.1738, 0.9997], ["N", 0.1823, 0.6728, 0.0134], ["N", 0.3348, 0.0029, 0.0126], ["N", 0.176, 0.1687, 0.0121], ["N", 0.3264, 0.4909, 0.0137], ["N", 0.5079, 0.8326, 0.0129], ["N", 0.505, 0.3355, 0.0124], ["N", 0.6713, 0.6696, 0.0127], ["N", 0.8469, 0.0126, 0.0125], ["N", 0.6556, 0.1653, 0.0128], ["N", 0.8428, 0.5003, 0.0117], ["N", 0.9976, 0.8311, 0.0137], ["N", 0.0016, 0.3386, 0.0121], ["Ga", 0.168, 0.6647, 0.0535], ["Ga", 0.3362, 0.0031, 0.0532], ["Ga", 0.1681, 0.1673, 0.0517], ["Ga", 0.3296, 0.4983, 0.0536], ["Ga", 0.5011, 0.8333, 0.0525], ["Ga", 0.5007, 0.3307, 0.0529], ["Ga", 0.6696, 0.6696, 0.0533], ["Ga", 0.8361, 0.0029, 0.0522], ["Ga", 0.6654, 0.1667, 0.0524], ["Ga", 0.8346, 0.4993, 0.0517], ["Ga", 0.9974, 0.8336, 0.0536], ["Ga", 0.0002, 0.334, 0.052], ["N", 0.0, 0.5, 0.0659], ["N", 0.1667, 0.8333, 0.0659], ["N", 0.0, 0.0, 0.0659], ["N", 0.1667, 0.3333, 0.0659], ["N", 0.3333, 0.6667, 0.0659], ["N", 0.3333, 0.1667, 0.0659], ["N", 0.5, 0.5, 0.0659], ["N", 0.6667, 0.8333, 0.0659], ["N", 0.5, 0.0, 0.0659], ["N", 0.6667, 0.3333, 0.0659], ["N", 0.8333, 0.6667, 0.0659], ["N", 0.8333, 0.1667, 0.0659], ["Ga", 0.0, 0.5, 0.1058], ["Ga", 0.1667, 0.8333, 0.1058], ["Ga", 0.0, 0.0, 0.1058], ["Ga", 0.1667, 0.3333, 0.1058], ["Ga", 0.3333, 0.6667, 0.1058], ["Ga", 0.3333, 0.1667, 0.1058], ["Ga", 0.5, 0.5, 0.1058], ["Ga", 0.6667, 0.8333, 0.1058], ["Ga", 0.5, 0.0, 0.1058], ["Ga", 0.6667, 0.3333, 0.1058], ["Ga", 0.8333, 0.6667, 0.1058], ["Ga", 0.8333, 0.1667, 0.1058], ["N", 0.1667, 0.6667, 0.1188], ["N", 0.3333, 1.0, 0.1188], ["N", 0.1667, 0.1667, 0.1188], ["N", 0.3333, 0.5, 0.1188], ["N", 0.5, 0.8333, 0.1188], ["N", 0.5, 0.3333, 0.1188], ["N", 0.6667, 0.6667, 0.1188], ["N", 0.8333, 1.0, 0.1188], ["N", 0.6667, 0.1667, 0.1188], ["N", 0.8333, 0.5, 0.1188], ["N", 0.0, 0.8333, 0.1188], ["N", 1.0, 0.3333, 0.1188], ["Ga", 0.1667, 0.6667, 0.1586], ["Ga", 0.3333, 1.0, 0.1586], ["Ga", 0.1667, 0.1667, 0.1586], ["Ga", 0.3333, 0.5, 0.1586], ["Ga", 0.5, 0.8333, 0.1586], ["Ga", 0.5, 0.3333, 0.1586], ["Ga", 0.6667, 0.6667, 0.1586], ["Ga", 0.8333, 1.0, 0.1586], ["Ga", 0.6667, 0.1667, 0.1586], ["Ga", 0.8333, 0.5, 0.1586], ["Ga", 0.0, 0.8333, 0.1586], ["Ga", 1.0, 0.3333, 0.1586], ["N", 0.0, 0.5, 0.1717], ["N", 0.1667, 0.8333, 0.1717], ["N", 0.0, 0.0, 0.1717], ["N", 0.1667, 0.3333, 0.1717], ["N", 0.3333, 0.6667, 0.1717], ["N", 0.3333, 0.1667, 0.1717], ["N", 0.5, 0.5, 0.1717], ["N", 0.6667, 0.8333, 0.1717], ["N", 0.5, 0.0, 0.1717], ["N", 0.6667, 0.3333, 0.1717], ["N", 0.8333, 0.6667, 0.1717], ["N", 0.8333, 0.1667, 0.1717], ["Ga", 0.0, 0.5, 0.2115], ["Ga", 0.1667, 0.8333, 0.2115], ["Ga", 0.0, 0.0, 0.2115], ["Ga", 0.1667, 0.3333, 0.2115], ["Ga", 0.3333, 0.6667, 0.2115], ["Ga", 0.3333, 0.1667, 0.2115], ["Ga", 0.5, 0.5, 0.2115], ["Ga", 0.6667, 0.8333, 0.2115], ["Ga", 0.5, 0.0, 0.2115], ["Ga", 0.6667, 0.3333, 0.2115], ["Ga", 0.8333, 0.6667, 0.2115], ["Ga", 0.8333, 0.1667, 0.2115], ["N", 0.1667, 0.6667, 0.2246], ["N", 0.3333, 1.0, 0.2246], ["N", 0.1667, 0.1667, 0.2246], ["N", 0.3333, 0.5, 0.2246], ["N", 0.5, 0.8333, 0.2246], ["N", 0.5, 0.3333, 0.2246], ["N", 0.6667, 0.6667, 0.2246], ["N", 0.8333, 1.0, 0.2246], ["N", 0.6667, 0.1667, 0.2246], ["N", 0.8333, 0.5, 0.2246], ["N", 0.0, 0.8333, 0.2246], ["N", 1.0, 0.3333, 0.2246], ["H", 0.3333, 1.0, 0.2453], ["H", 0.1667, 0.1667, 0.2453], ["H", 0.3333, 0.5, 0.2453], ["H", 0.5, 0.8333, 0.2453], ["H", 0.6667, 0.6667, 0.2453], ["H", 0.6667, 0.1667, 0.2453], ["H", 0.8333, 0.5, 0.2453], ["H", 0.0, 0.8333, 0.2453], ["H", 1.0, 0.3333, 0.2453], ["O", 0.0636, 0.0012, 0.7573], ["Ca", 0.5376, 0.9209, 0.6329], ["Ca", 0.28, 0.7671, 0.7636], ["Y", 0.8076, 0.2819, 0.8154], ["Ca", 0.9015, 0.6203, 0.633], ["O", 0.6719, 0.8133, 0.6093], ["O", 0.6801, 0.9906, 0.7915], ["O", 0.2512, 0.1594, 0.8752], ["Y", 0.5819, 0.1592, 0.9412], ["O", 0.5081, 0.2876, 0.7151], ["O", 0.0297, 0.0404, 0.6092], ["Ca", 0.077, 0.374, 0.6967], ["O", 0.4627, 0.7578, 0.7437], ["O", 0.9202, 0.8911, 0.8557], ["Y", 0.0164, 0.181, 0.7691], ["Ca", 0.8721, 0.8362, 0.9383], ["Ca", 0.6039, 0.0877, 0.7579], ["O", 0.7961, 0.1125, 0.6097], ["O", 0.5274, 0.5437, 0.7681], ["Y", 0.6701, 0.0771, 0.8744], ["O", 0.2394, 0.3227, 0.7694], ["O", 0.1172, 0.2931, 0.9607], ["O", 0.3355, 0.3859, 0.9186], ["O", 0.6062, 0.8624, 0.8577], ["O", 0.5019, 0.5902, 0.7045], ["Ca", 0.7383, 0.4066, 0.6888], ["O", 0.8863, 0.9089, 0.7083], ["O", 0.6654, 0.3695, 0.9593], ["O", 0.3877, 0.6846, 0.7994], ["O", 0.5681, 0.019, 0.7129], ["O", 0.0049, 0.0791, 0.8083], ["Y", 0.7329, 0.7125, 0.6884], ["O", 0.2835, 0.4579, 0.6561], ["Ca", 0.2861, 0.1555, 0.7449], ["O", 0.8834, 0.6629, 0.8987], ["O", 0.3202, 0.1766, 0.6611], ["O", 0.177, 0.5476, 0.7306], ["O", 0.2808, 0.8538, 0.8535], ["Y", 0.2072, 0.1385, 0.928], ["Y", 0.4103, 0.3858, 0.6849], ["Ca", 0.5415, 0.4847, 0.941], ["O", 0.3927, 0.0031, 0.7803], ["Y", 0.5269, 0.2902, 0.6296], ["Ca", 0.7601, 0.4445, 0.8761], ["Ca", 0.1985, 0.2537, 0.6296], ["O", 0.1092, 0.7682, 0.6096], ["Y", 0.9075, 0.1703, 0.9346], ["O", 0.05, 0.7153, 0.7645], ["O", 0.812, 0.4549, 0.8331], ["Y", 0.8008, 0.9555, 0.8258], ["O", 0.5999, 0.2252, 0.8978], ["O", 0.7272, 0.3732, 0.6084], ["Y", 0.7343, 0.736, 0.8797], ["Y", 0.5413, 0.8143, 0.9365], ["O", 0.7851, 0.2047, 0.9649], ["O", 0.8121, 0.6022, 0.7171], ["O", 0.4906, 0.4564, 0.6082], ["Ca", 0.2579, 0.9681, 0.6307], ["O", 0.6307, 0.695, 0.9183], ["O", 0.9841, 0.3717, 0.9162], ["O", 0.9936, 0.3491, 0.79], ["Y", 0.3021, 0.4529, 0.8094], ["Ca", 0.5082, 0.6209, 0.6341], ["Y", 0.5886, 0.7601, 0.7774], ["Ca", 0.2387, 0.8112, 0.9419], ["Ca", 0.3835, 0.0691, 0.8762], ["O", 0.3221, 0.705, 0.9138], ["O", 0.8491, 0.1585, 0.8489], ["O", 0.9472, 0.4757, 0.6641], ["O", 0.8831, 0.7897, 0.6534], ["O", 0.3701, 0.6925, 0.611], ["O", 0.4585, 0.9476, 0.9618], ["Y", 0.4343, 0.0726, 0.6902], ["Ca", 0.4721, 0.2039, 0.8073], ["O", 0.2313, 0.9569, 0.9128], ["O", 0.0189, 0.4564, 0.6096], ["O", 0.6747, 0.0317, 0.9177], ["O", 0.9559, 0.1606, 0.6637], ["O", 0.3627, 0.8804, 0.6633], ["Y", 0.8478, 0.9542, 0.6359], ["Ca", 0.7866, 0.0545, 0.701], ["O", 0.3885, 0.6308, 0.9638], ["O", 0.2166, 0.9809, 0.7114], ["O", 0.0822, 0.5752, 0.9619], ["O", 0.2661, 0.4736, 0.8517], ["Ca", 0.6433, 0.4556, 0.7481], ["O", 0.8387, 0.6563, 0.9617], ["Ca", 0.1884, 0.6027, 0.639], ["O", 0.0567, 0.9951, 0.9624], ["Ca", 0.4496, 0.9088, 0.8198], ["O", 0.6299, 0.5376, 0.8631], ["O", 0.9126, 0.2394, 0.7304], ["O", 0.566, 0.1267, 0.8391], ["Ca", 0.0807, 0.839, 0.8775], ["O", 0.6739, 0.3077, 0.7786], ["Ca", 0.3378, 0.6914, 0.8682], ["Ca", 0.6733, 0.5389, 0.8179], ["Y", 0.8454, 0.2898, 0.6362], ["O", 0.2275, 0.2932, 0.712], ["Y", 0.0126, 0.8214, 0.731], ["Ca", 0.9785, 0.4687, 0.7552], ["O", 0.6496, 0.8505, 0.6674], ["O", 0.7204, 0.8768, 0.9633], ["O", 0.6195, 0.4848, 0.6613], ["O", 0.4757, 0.0443, 0.6081], ["Ca", 0.0138, 0.8809, 0.7968], ["Ca", 0.0985, 0.0781, 0.69], ["Ca", 0.0481, 0.1377, 0.8653], ["Y", 0.3479, 0.5082, 0.7403], ["Ca", 0.4609, 0.7873, 0.6985], ["O", 0.4389, 0.3767, 0.821], ["Ca", 0.3937, 0.3909, 0.8706], ["Ca", 0.8863, 0.5073, 0.9384], ["O", 0.3798, 0.1811, 0.9593], ["Y", 0.2075, 0.4849, 0.9335], ["O", 0.771, 0.7687, 0.8011], ["O", 0.6363, 0.2127, 0.66], ["O", 0.3218, 0.1725, 0.6072], ["O", 0.9892, 0.0604, 0.91]]}, "structure_after_r2scan": {"lattice_angstrom": [[9.567, 5.524, 0.0], [-9.567, 5.524, 0.0], [0.0, 0.0, 49.114]], "sites_fractional": [["Ga", 0.0029, 0.4944, 0.5743], ["Ga", 0.1536, 0.8173, 0.5734], ["Ga", 0.9999, 0.0016, 0.5733], ["Ga", 0.1654, 0.3336, 0.5632], ["Ga", 0.3376, 0.6726, 0.5741], ["Ga", 0.3301, 0.1642, 0.5717], ["Ga", 0.501, 0.4909, 0.5717], ["Ga", 0.6628, 0.8323, 0.5725], ["Ga", 0.4913, 0.0066, 0.5728], ["Ga", 0.6733, 0.3349, 0.5724], ["Ga", 0.8307, 0.6668, 0.5635], ["Ga", 0.8243, 0.1533, 0.5732], ["N", 0.166, 0.6591, 0.5591], ["N", 0.3179, 0.9911, 0.5586], ["N", 0.1644, 0.1655, 0.5574], ["N", 0.3362, 0.502, 0.5592], ["N", 0.4993, 0.8394, 0.5592], ["N", 0.5025, 0.3265, 0.5579], ["N", 0.6615, 0.6638, 0.5577], ["N", 0.8322, 0.9944, 0.5584], ["N", 0.6661, 0.1663, 0.5587], ["N", 0.8394, 0.5021, 0.5586], ["N", 0.9983, 0.8349, 0.5582], ["N", 0.9927, 0.3252, 0.5586], ["Ga", 0.167, 0.666, 0.5195], ["Ga", 0.3314, 0.9983, 0.5192], ["Ga", 0.1665, 0.1644, 0.5177], ["Ga", 0.336, 0.5033, 0.5183], ["Ga", 0.4998, 0.8351, 0.5195], ["Ga", 0.5005, 0.3318, 0.5187], ["Ga", 0.6644, 0.6672, 0.5178], ["Ga", 0.8333, 0.9994, 0.5191], ["Ga", 0.666, 0.1659, 0.5192], ["Ga", 0.8341, 0.498, 0.5181], ["Ga", 0.0027, 0.8362, 0.5181], ["Ga", 0.9962, 0.332, 0.5182], ["N", 0.0, 0.5, 0.5054], ["N", 0.1667, 0.8333, 0.5054], ["N", 0.0, 0.0, 0.5054], ["N", 0.1667, 0.3333, 0.5054], ["N", 0.3333, 0.6667, 0.5054], ["N", 0.3333, 0.1667, 0.5054], ["N", 0.5, 0.5, 0.5054], ["N", 0.6667, 0.8333, 0.5054], ["N", 0.5, 0.0, 0.5054], ["N", 0.6667, 0.3333, 0.5054], ["N", 0.8333, 0.6667, 0.5054], ["N", 0.8333, 0.1667, 0.5054], ["Ga", 0.0, 0.5, 0.4655], ["Ga", 0.1667, 0.8333, 0.4655], ["Ga", 0.0, 0.0, 0.4655], ["Ga", 0.1667, 0.3333, 0.4655], ["Ga", 0.3333, 0.6667, 0.4655], ["Ga", 0.3333, 0.1667, 0.4655], ["Ga", 0.5, 0.5, 0.4655], ["Ga", 0.6667, 0.8333, 0.4655], ["Ga", 0.5, 0.0, 0.4655], ["Ga", 0.6667, 0.3333, 0.4655], ["Ga", 0.8333, 0.6667, 0.4655], ["Ga", 0.8333, 0.1667, 0.4655], ["N", 0.1667, 0.6667, 0.4525], ["N", 0.3333, 1.0, 0.4525], ["N", 0.1667, 0.1667, 0.4525], ["N", 0.3333, 0.5, 0.4525], ["N", 0.5, 0.8333, 0.4525], ["N", 0.5, 0.3333, 0.4525], ["N", 0.6667, 0.6667, 0.4525], ["N", 0.8333, 1.0, 0.4525], ["N", 0.6667, 0.1667, 0.4525], ["N", 0.8333, 0.5, 0.4525], ["N", 0.0, 0.8333, 0.4525], ["N", 1.0, 0.3333, 0.4525], ["Ga", 0.1667, 0.6667, 0.4126], ["Ga", 0.3333, 1.0, 0.4126], ["Ga", 0.1667, 0.1667, 0.4126], ["Ga", 0.3333, 0.5, 0.4126], ["Ga", 0.5, 0.8333, 0.4126], ["Ga", 0.5, 0.3333, 0.4126], ["Ga", 0.6667, 0.6667, 0.4126], ["Ga", 0.8333, 1.0, 0.4126], ["Ga", 0.6667, 0.1667, 0.4126], ["Ga", 0.8333, 0.5, 0.4126], ["Ga", 0.0, 0.8333, 0.4126], ["Ga", 1.0, 0.3333, 0.4126], ["N", 0.0, 0.5, 0.3996], ["N", 0.1667, 0.8333, 0.3996], ["N", 0.0, 0.0, 0.3996], ["N", 0.1667, 0.3333, 0.3996], ["N", 0.3333, 0.6667, 0.3996], ["N", 0.3333, 0.1667, 0.3996], ["N", 0.5, 0.5, 0.3996], ["N", 0.6667, 0.8333, 0.3996], ["N", 0.5, 0.0, 0.3996], ["N", 0.6667, 0.3333, 0.3996], ["N", 0.8333, 0.6667, 0.3996], ["N", 0.8333, 0.1667, 0.3996], ["Ga", 0.0, 0.5, 0.3598], ["Ga", 0.1667, 0.8333, 0.3598], ["Ga", 0.0, 0.0, 0.3598], ["Ga", 0.1667, 0.3333, 0.3598], ["Ga", 0.3333, 0.6667, 0.3598], ["Ga", 0.3333, 0.1667, 0.3598], ["Ga", 0.5, 0.5, 0.3598], ["Ga", 0.6667, 0.8333, 0.3598], ["Ga", 0.5, 0.0, 0.3598], ["Ga", 0.6667, 0.3333, 0.3598], ["Ga", 0.8333, 0.6667, 0.3598], ["Ga", 0.8333, 0.1667, 0.3598], ["N", 0.1667, 0.6667, 0.3467], ["N", 0.3333, 1.0, 0.3467], ["N", 0.1667, 0.1667, 0.3467], ["N", 0.3333, 0.5, 0.3467], ["N", 0.5, 0.8333, 0.3467], ["N", 0.5, 0.3333, 0.3467], ["N", 0.6667, 0.6667, 0.3467], ["N", 0.8333, 1.0, 0.3467], ["N", 0.6667, 0.1667, 0.3467], ["N", 0.8333, 0.5, 0.3467], ["N", 0.0, 0.8333, 0.3467], ["N", 1.0, 0.3333, 0.3467], ["H", 0.3333, 1.0, 0.3259], ["H", 0.1667, 0.1667, 0.3259], ["H", 0.3333, 0.5, 0.3259], ["H", 0.5, 0.8333, 0.3259], ["H", 0.6667, 0.6667, 0.3259], ["H", 0.6667, 0.1667, 0.3259], ["H", 0.8333, 0.5, 0.3259], ["H", 0.0, 0.8333, 0.3259], ["H", 1.0, 0.3333, 0.3259], ["Ga", 0.015, 0.5128, 0.9977], ["Ga", 0.1654, 0.8343, 0.0079], ["Ga", 0.0096, 0.0041, 0.9974], ["Ga", 0.1548, 0.3228, 0.9973], ["Ga", 0.3453, 0.6646, 0.9987], ["Ga", 0.337, 0.171, 0.9959], ["Ga", 0.4978, 0.5026, 0.0081], ["Ga", 0.6791, 0.8462, 0.9994], ["Ga", 0.4937, 0.9925, 0.9993], ["Ga", 0.6718, 0.3411, 0.9969], ["Ga", 0.8338, 0.6648, 0.9984], ["Ga", 0.8254, 0.1744, 0.9994], ["N", 0.1809, 0.6735, 0.0136], ["N", 0.3328, 0.0041, 0.0127], ["N", 0.1734, 0.1696, 0.0121], ["N", 0.3242, 0.4912, 0.0136], ["N", 0.5057, 0.8339, 0.013], ["N", 0.5033, 0.3366, 0.0125], ["N", 0.6688, 0.6711, 0.0129], ["N", 0.8455, 0.0137, 0.0125], ["N", 0.6543, 0.1661, 0.013], ["N", 0.8409, 0.5017, 0.0119], ["N", 0.9966, 0.8318, 0.0137], ["N", 0.9994, 0.3393, 0.0121], ["Ga", 0.168, 0.665, 0.0534], ["Ga", 0.3359, 0.0032, 0.053], ["Ga", 0.1679, 0.1675, 0.0516], ["Ga", 0.3291, 0.498, 0.0534], ["Ga", 0.5009, 0.8336, 0.0524], ["Ga", 0.5006, 0.3309, 0.0527], ["Ga", 0.6692, 0.6697, 0.0532], ["Ga", 0.8361, 0.0032, 0.052], ["Ga", 0.6651, 0.1668, 0.0523], ["Ga", 0.8344, 0.4994, 0.0517], ["Ga", 0.9973, 0.8336, 0.0534], ["Ga", 0.9998, 0.334, 0.0518], ["N", 0.0, 0.5, 0.0659], ["N", 0.1667, 0.8333, 0.0659], ["N", 0.0, 0.0, 0.0659], ["N", 0.1667, 0.3333, 0.0659], ["N", 0.3333, 0.6667, 0.0659], ["N", 0.3333, 0.1667, 0.0659], ["N", 0.5, 0.5, 0.0659], ["N", 0.6667, 0.8333, 0.0659], ["N", 0.5, 0.0, 0.0659], ["N", 0.6667, 0.3333, 0.0659], ["N", 0.8333, 0.6667, 0.0659], ["N", 0.8333, 0.1667, 0.0659], ["Ga", 0.0, 0.5, 0.1058], ["Ga", 0.1667, 0.8333, 0.1058], ["Ga", 0.0, 0.0, 0.1058], ["Ga", 0.1667, 0.3333, 0.1058], ["Ga", 0.3333, 0.6667, 0.1058], ["Ga", 0.3333, 0.1667, 0.1058], ["Ga", 0.5, 0.5, 0.1058], ["Ga", 0.6667, 0.8333, 0.1058], ["Ga", 0.5, 0.0, 0.1058], ["Ga", 0.6667, 0.3333, 0.1058], ["Ga", 0.8333, 0.6667, 0.1058], ["Ga", 0.8333, 0.1667, 0.1058], ["N", 0.1667, 0.6667, 0.1188], ["N", 0.3333, 1.0, 0.1188], ["N", 0.1667, 0.1667, 0.1188], ["N", 0.3333, 0.5, 0.1188], ["N", 0.5, 0.8333, 0.1188], ["N", 0.5, 0.3333, 0.1188], ["N", 0.6667, 0.6667, 0.1188], ["N", 0.8333, 1.0, 0.1188], ["N", 0.6667, 0.1667, 0.1188], ["N", 0.8333, 0.5, 0.1188], ["N", 0.0, 0.8333, 0.1188], ["N", 1.0, 0.3333, 0.1188], ["Ga", 0.1667, 0.6667, 0.1586], ["Ga", 0.3333, 1.0, 0.1586], ["Ga", 0.1667, 0.1667, 0.1586], ["Ga", 0.3333, 0.5, 0.1586], ["Ga", 0.5, 0.8333, 0.1586], ["Ga", 0.5, 0.3333, 0.1586], ["Ga", 0.6667, 0.6667, 0.1586], ["Ga", 0.8333, 1.0, 0.1586], ["Ga", 0.6667, 0.1667, 0.1586], ["Ga", 0.8333, 0.5, 0.1586], ["Ga", 0.0, 0.8333, 0.1586], ["Ga", 1.0, 0.3333, 0.1586], ["N", 0.0, 0.5, 0.1717], ["N", 0.1667, 0.8333, 0.1717], ["N", 0.0, 0.0, 0.1717], ["N", 0.1667, 0.3333, 0.1717], ["N", 0.3333, 0.6667, 0.1717], ["N", 0.3333, 0.1667, 0.1717], ["N", 0.5, 0.5, 0.1717], ["N", 0.6667, 0.8333, 0.1717], ["N", 0.5, 0.0, 0.1717], ["N", 0.6667, 0.3333, 0.1717], ["N", 0.8333, 0.6667, 0.1717], ["N", 0.8333, 0.1667, 0.1717], ["Ga", 0.0, 0.5, 0.2115], ["Ga", 0.1667, 0.8333, 0.2115], ["Ga", 0.0, 0.0, 0.2115], ["Ga", 0.1667, 0.3333, 0.2115], ["Ga", 0.3333, 0.6667, 0.2115], ["Ga", 0.3333, 0.1667, 0.2115], ["Ga", 0.5, 0.5, 0.2115], ["Ga", 0.6667, 0.8333, 0.2115], ["Ga", 0.5, 0.0, 0.2115], ["Ga", 0.6667, 0.3333, 0.2115], ["Ga", 0.8333, 0.6667, 0.2115], ["Ga", 0.8333, 0.1667, 0.2115], ["N", 0.1667, 0.6667, 0.2246], ["N", 0.3333, 1.0, 0.2246], ["N", 0.1667, 0.1667, 0.2246], ["N", 0.3333, 0.5, 0.2246], ["N", 0.5, 0.8333, 0.2246], ["N", 0.5, 0.3333, 0.2246], ["N", 0.6667, 0.6667, 0.2246], ["N", 0.8333, 1.0, 0.2246], ["N", 0.6667, 0.1667, 0.2246], ["N", 0.8333, 0.5, 0.2246], ["N", 0.0, 0.8333, 0.2246], ["N", 1.0, 0.3333, 0.2246], ["H", 0.3333, 1.0, 0.2453], ["H", 0.1667, 0.1667, 0.2453], ["H", 0.3333, 0.5, 0.2453], ["H", 0.5, 0.8333, 0.2453], ["H", 0.6667, 0.6667, 0.2453], ["H", 0.6667, 0.1667, 0.2453], ["H", 0.8333, 0.5, 0.2453], ["H", 0.0, 0.8333, 0.2453], ["H", 1.0, 0.3333, 0.2453], ["O", 0.0301, 0.9982, 0.7576], ["Ca", 0.5125, 0.9096, 0.6335], ["Ca", 0.2485, 0.7666, 0.7627], ["Y", 0.7819, 0.2812, 0.8172], ["Ca", 0.8911, 0.6111, 0.6329], ["O", 0.6553, 0.8175, 0.6092], ["O", 0.649, 0.9944, 0.7914], ["O", 0.2316, 0.1688, 0.8764], ["Y", 0.5702, 0.1644, 0.9409], ["O", 0.4774, 0.2758, 0.716], ["O", 0.0168, 0.0206, 0.6103], ["Ca", 0.028, 0.3675, 0.7008], ["O", 0.4209, 0.7447, 0.7426], ["O", 0.9031, 0.8912, 0.8539], ["Y", 0.9881, 0.1824, 0.7701], ["Ca", 0.8637, 0.8392, 0.9382], ["Ca", 0.5998, 0.1089, 0.7557], ["O", 0.8032, 0.1183, 0.6099], ["O", 0.4848, 0.5426, 0.7713], ["Y", 0.6469, 0.0775, 0.8746], ["O", 0.2114, 0.3191, 0.771], ["O", 0.1115, 0.2939, 0.9604], ["O", 0.328, 0.3938, 0.9189], ["O", 0.5937, 0.8634, 0.8598], ["O", 0.4792, 0.5795, 0.7068], ["Ca", 0.7109, 0.3936, 0.6907], ["O", 0.8564, 0.8971, 0.7078], ["O", 0.661, 0.3718, 0.9597], ["O", 0.3647, 0.6998, 0.799], ["O", 0.5398, 0.01, 0.7126], ["O", 0.9741, 0.0798, 0.8088], ["Y", 0.7051, 0.698, 0.6883], ["O", 0.2774, 0.452, 0.6533], ["Ca", 0.261, 0.1304, 0.7497], ["O", 0.8732, 0.6712, 0.8993], ["O", 0.2892, 0.1636, 0.6631], ["O", 0.1302, 0.5342, 0.7344], ["O", 0.2701, 0.8666, 0.8541], ["Y", 0.1969, 0.1452, 0.9277], ["Y", 0.3805, 0.3784, 0.686], ["Ca", 0.5343, 0.4947, 0.9402], ["O", 0.3674, 0.0213, 0.7778], ["Y", 0.516, 0.2964, 0.631], ["Ca", 0.7432, 0.4544, 0.8766], ["Ca", 0.1658, 0.2337, 0.6327], ["O", 0.0989, 0.7675, 0.6093], ["Y", 0.8974, 0.1765, 0.9335], ["O", 0.0196, 0.719, 0.767], ["O", 0.7862, 0.4566, 0.8335], ["Y", 0.7684, 0.9551, 0.8254], ["O", 0.5843, 0.2303, 0.8977], ["O", 0.7134, 0.365, 0.6094], ["Y", 0.7195, 0.7474, 0.8796], ["Y", 0.5336, 0.8211, 0.9367], ["O", 0.7804, 0.2066, 0.9651], ["O", 0.7832, 0.5939, 0.7186], ["O", 0.5211, 0.4755, 0.6074], ["Ca", 0.2417, 0.9689, 0.6304], ["O", 0.6245, 0.7038, 0.919], ["O", 0.98, 0.3815, 0.917], ["O", 0.954, 0.3418, 0.7898], ["Y", 0.2994, 0.4644, 0.8084], ["Ca", 0.4997, 0.6172, 0.6338], ["Y", 0.5567, 0.7654, 0.7761], ["Ca", 0.2305, 0.8216, 0.941], ["Ca", 0.3678, 0.0826, 0.8752], ["O", 0.3153, 0.712, 0.9144], ["O", 0.8268, 0.159, 0.85], ["O", 0.9249, 0.4601, 0.6665], ["O", 0.8444, 0.7638, 0.652], ["O", 0.3567, 0.6875, 0.6111], ["O", 0.4512, 0.9519, 0.9621], ["Y", 0.4012, 0.0632, 0.6914], ["Ca", 0.4625, 0.2169, 0.8064], ["O", 0.2241, 0.9667, 0.9122], ["O", 0.0018, 0.4596, 0.6108], ["O", 0.6641, 0.0397, 0.9178], ["O", 0.935, 0.1461, 0.6644], ["O", 0.3368, 0.8723, 0.6635], ["Y", 0.8301, 0.9435, 0.6364], ["Ca", 0.7552, 0.0404, 0.7001], ["O", 0.3878, 0.6316, 0.964], ["O", 0.1895, 0.9705, 0.7141], ["O", 0.0774, 0.5813, 0.9624], ["O", 0.2651, 0.4936, 0.8504], ["Ca", 0.6017, 0.4571, 0.7479], ["O", 0.8294, 0.6591, 0.9621], ["Ca", 0.1778, 0.5935, 0.6394], ["O", 0.0537, 0.9925, 0.9624], ["Ca", 0.4207, 0.9182, 0.8176], ["O", 0.6136, 0.5469, 0.8641], ["O", 0.8603, 0.2194, 0.731], ["O", 0.5504, 0.1325, 0.8382], ["Ca", 0.0666, 0.8456, 0.8774], ["O", 0.6585, 0.3242, 0.7774], ["Ca", 0.3287, 0.7033, 0.868], ["Ca", 0.6537, 0.5466, 0.8188], ["Y", 0.8248, 0.2828, 0.6371], ["O", 0.1935, 0.3004, 0.712], ["Y", 0.9795, 0.8153, 0.7324], ["Ca", 0.9322, 0.474, 0.7593], ["O", 0.6235, 0.8377, 0.6673], ["O", 0.7135, 0.8828, 0.9636], ["O", 0.5906, 0.4713, 0.6635], ["O", 0.4628, 0.0403, 0.6081], ["Ca", 0.9797, 0.8799, 0.7982], ["Ca", 0.0731, 0.0798, 0.694], ["Ca", 0.0252, 0.1318, 0.8641], ["Y", 0.3079, 0.4998, 0.7409], ["Ca", 0.4363, 0.7813, 0.6983], ["O", 0.4234, 0.3779, 0.8224], ["Ca", 0.3769, 0.4, 0.8707], ["Ca", 0.881, 0.5144, 0.9385], ["O", 0.372, 0.1846, 0.9592], ["Y", 0.2014, 0.4918, 0.9337], ["O", 0.7381, 0.7715, 0.8005], ["O", 0.6171, 0.208, 0.6605], ["O", 0.3138, 0.1841, 0.6079], ["O", 0.974, 0.0577, 0.9102]]}, "definitions": "The barrier for holes is the channel's valence edge less the insulator's, and that for electrons is the insulator's conduction edge less the channel's. By our own rule, the glass's valence edge passes over one filled level for every 20 anions, which in oxides usually puts it 0.2 to 0.7 eV under the highest, and with nitrogen can put it further. Its conduction edge passes over up to as many empty levels that are spread over fewer than ten atoms.", "notes_on_the_results": {"caveats": ["Half or more of this design's stacks partly crystallised, so its mean barriers aren't those of a wholly amorphous insulator."]}, "run_times": ["r²SCAN and HSE06 on the channel's crystal (4 atoms): 11 s on 16 vCPUs (Intel Xeon).", "melt, quench and vibrations of the glass with PET-MAD, 6 runs (110 atoms): 2,236 to 2,325 s each on 4 vCPUs (AMD EPYC).", "r²SCAN relaxation of the glass in the DFT code, 6 runs (110 atoms): 191 to 569 s each on 16 vCPUs (Intel Xeon).", "levels of the glass in the DFT code, once with HSE06 and twice with dielectric-dependent PBE0, 6 runs (110 atoms): 421 to 804 s each on 16 vCPUs (Intel Xeon).", "melt and quench of the insulator on the channel with PET-MAD, 10 runs (287 atoms): 636 to 1,698 s each on 16 vCPUs (AMD EPYC, Intel Xeon).", "r²SCAN relaxation of the stack in the DFT code, 10 runs (377 atoms): 643 to 1,570 s each on 16 vCPUs (Intel Xeon)."]}